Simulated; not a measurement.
{"material": "amorphous SiO₂/largely crystalline HfO₂ with an oxide layer of 50% Dy and 50% W", "family": "dipole layers between amorphous silica and largely crystalline hafnia", "design": {"dopant": "Dy", "codopant": "W", "share": 50}, "added_cations_1e14_per_cm2": {"Dy": 3.63, "W": 3.63}, "method": "Learned potentials made this structure. NEP89 quenched the two films, and PET-MAD relaxed them, and then, with every mass set to 25 u, melted the middle of the stack at 5000 K, held it at 3200 K for 4.5 ps, cooled it to 1400 K in 9 ps and then to 100 K, and relaxed it. r²SCAN in our DFT code at 500 eV (PAW, Γ point, dipole correction) then relaxed it for up to 12 steps, towards 0.12 eV/Å. Atoms tagged 0 stayed where the potentials put them, and those tagged 2 moved as one body. The undoped stacks' and crystalline oxides' values were calculated beforehand in our DFT code, with the same PAW files. A threshold shift is the vacuum step of a blank, which is the same stack with a layer of HfO₂, less this stack's. The learned potential is poor for open 4f shells, so it melted Y in place of Dy, and only the DFT relaxation tells the two apart. There Dy is trivalent, with its 4f electrons held in the core, so their levels are left out of the gap.", "check_against_measurements": "This method missed its check: for six elements, differences between mean shifts were 0.32 V off, where 0.25 was allowed and predicting no change gives 0.44. That supports a large change's direction, and not its size. The other quantities are unchecked. Measured with Dy alone, in other stacks: about −0.25 V from a 1 nm cap, of which an unknown share reached the interface (Van Elshocht et al., Journal of Vacuum Science and Technology B 27, 209, 2009). No measured shift was compared for W.", "limits": "There is no silicon channel, gate metal or fixed charge, and the layer was put at the interface by hand. The potentials have no explicit long-range electrostatics. PET-MAD's energies favour large dipoles more than r²SCAN's do, so it probably exaggerates differences between layers. The slab's free faces can set its gap. The melt's height is fixed by an assumed volume for each oxide, which the added thickness mostly repeats.", "note": "This is one small glass. Its step scatters from glass to glass by 0.6 to 1.2 V, depending on the layer, so only the mean of many is a prediction. A state's shares are as our DFT code divides it among the atoms, and another division would give other shares.", "caution": "Some of these results are doubtful; see the notes after them.", "zero_of_the_shifts": "The blank only adds HfO₂ to HfO₂, which should shift nothing, yet its vacuum step lies 0.26 ± 0.05 V from that of the stack with no layer, for an unknown cause. So the zero of these shifts is unsure by about that much, and those from the blank were mostly more negative than the measured ones.", "threshold_shift_of_all_cells_V": {"mean": -0.297, "standard_error": 0.073, "cells": 128, "mean_from_the_stack_with_no_layer": -0.032}, "r2SCAN": {"vacuum_step_hafnia_less_silica_eV": -1.743, "slab_gap_eV": 3.518, "highest_filled_state_shares": {"O": 0.96, "Si": 0.0, "Hf": 0.04, "W": 0.0, "Dy": 0.0}, "lowest_empty_state_shares": {"O": 0.38, "Si": 0.0, "Hf": 0.05, "W": 0.55, "Dy": 0.02}, "threshold_shift_V": 0.653, "largest_force_left_eV_per_angstrom": 0.117, "dopants": {"Dy": {"effective_coordination_number": 5.99, "oxygen_bond_angstrom": 2.299, "share_of_its_oxygens_on_Si": 0.29, "share_of_its_oxygens_on_Hf": 0.46}, "W": {"effective_coordination_number": 4.53, "oxygen_bond_angstrom": 1.84, "share_of_its_oxygens_on_Si": 0.1, "share_of_its_oxygens_on_Hf": 0.55}}, "Si_O_Si_bridges": 44, "oxygens_on_one_Si": 8, "O_O_bonds": 0}, "structure_from_the_learned_potentials": {"cell_angstrom": [10.5, 10.5, 30.0], "elements": "O O O Si O O Si Si O O O O O O Si O O Si Si O O O Si O O Si Si Si Si O O O Si Si O O O O O O O O O Si O Si O O O O O O Si Si Si O Si O Si O Si O O Si O Si Si O O O O O O O Hf Hf O O O Hf O O O Hf O Hf Hf O O O O Hf O Hf O O Hf O Hf O Hf O O Hf O Hf O O O O O O Hf O O O O Hf Hf Hf O O O O O Hf O Hf O O O Hf Hf Hf O O Hf O Hf O O O O O O O W O O W O O O Dy O Dy O O Dy O O O O W O O W O O Dy", "tags": "01010100010011000111100111110000001010000111001100110011100000001111001121211112211112222111111121111222212212222111221122211112121121122122112111111111111111111111111111", "positions_angstrom": [[1.491, 1.993, 8.826], [2.484, 4.124, 10.43], [9.067, 2.102, 5.32], [2.947, 7.378, 11.954], [9.126, 8.83, 7.478], [2.92, 4.314, 13.478], [10.117, 4.784, 8.202], [3.852, 3.66, 6.489], [1.049, 8.034, 7.544], [5.358, 8.54, 9.918], [8.272, 7.332, 5.477], [5.706, 0.946, 8.047], [7.327, 1.962, 9.974], [0.253, 10.201, 8.789], [5.2, 6.271, 7.104], [8.322, 10.027, 5.282], [3.523, 3.583, 8.049], [0.624, 0.936, 9.705], [2.891, 1.196, 11.389], [0.489, 4.083, 12.283], [7.772, 7.733, 10.876], [2.605, 4.09, 5.577], [10.39, 8.672, 8.48], [1.603, 0.37, 10.868], [9.51, 6.101, 11.864], [8.484, 2.041, 11.143], [6.719, 8.912, 10.631], [9.772, 4.597, 11.335], [1.323, 4.971, 5.951], [8.034, 4.657, 5.674], [4.728, 7.453, 6.098], [4.507, 6.543, 8.551], [7.152, 0.854, 8.798], [3.943, 8.838, 6.394], [2.959, 7.794, 10.379], [4.949, 4.838, 6.399], [10.168, 4.718, 9.78], [9.481, 3.463, 7.498], [6.614, 1.457, 5.601], [8.233, 0.871, 7.579], [0.058, 4.29, 5.212], [7.403, 10.0, 9.668], [3.729, 0.146, 12.283], [4.052, 7.948, 9.207], [1.112, 4.947, 7.579], [1.286, 8.006, 5.932], [9.861, 1.68, 10.348], [3.698, 1.864, 10.156], [4.82, 10.1, 5.967], [6.773, 6.34, 7.365], [8.518, 3.635, 11.526], [10.156, 7.89, 9.888], [9.26, 3.594, 5.881], [5.319, 1.043, 6.457], [2.774, 2.942, 9.313], [1.926, 6.096, 12.078], [2.856, 9.9, 13.472], [9.29, 6.03, 7.562], [9.034, 8.709, 5.853], [0.013, 8.662, 5.204], [8.076, 6.075, 6.481], [2.578, 8.879, 5.543], [1.52, 6.485, 5.454], [8.101, 0.973, 5.956], [6.34, 9.392, 12.165], [2.113, 4.325, 12.029], [9.338, 7.652, 11.292], [9.823, 8.398, 12.621], [3.565, 8.89, 7.973], [4.25, 2.17, 6.061], [2.161, 8.563, 12.837], [8.416, 1.225, 12.518], [6.898, 5.365, 24.09], [9.076, 5.521, 15.041], [4.186, 5.602, 24.19], [2.043, 8.639, 20.019], [1.855, 0.427, 14.156], [1.876, 6.925, 18.629], [7.565, 3.766, 21.146], [4.302, 1.699, 24.229], [8.21, 0.25, 24.232], [3.853, 4.738, 18.546], [4.859, 6.758, 20.064], [8.756, 7.845, 20.412], [3.742, 9.177, 19.243], [6.967, 7.292, 23.403], [1.404, 3.558, 22.62], [5.264, 7.315, 24.623], [10.483, 3.482, 24.209], [6.444, 4.136, 18.771], [2.411, 6.62, 21.112], [0.359, 2.906, 17.483], [10.172, 1.046, 18.147], [9.774, 1.23, 20.269], [8.445, 1.173, 21.855], [7.739, 2.929, 15.138], [9.56, 9.073, 24.025], [8.989, 4.025, 17.321], [6.016, 2.08, 19.826], [6.942, 8.039, 19.646], [8.312, 3.952, 19.315], [8.026, 8.05, 24.796], [8.313, 6.175, 22.259], [9.176, 5.102, 23.783], [5.693, 1.949, 22.796], [5.234, 8.78, 20.398], [2.716, 2.109, 23.148], [4.896, 5.389, 22.375], [1.118, 10.388, 20.68], [2.332, 5.015, 23.627], [2.98, 10.491, 24.389], [8.485, 9.006, 22.314], [6.388, 3.871, 22.641], [1.16, 9.283, 18.092], [3.287, 9.315, 21.959], [10.295, 3.194, 19.605], [10.259, 6.762, 24.269], [4.175, 8.929, 23.859], [2.159, 2.446, 14.449], [9.423, 6.065, 17.148], [4.633, 3.65, 24.704], [5.494, 0.01, 24.349], [8.021, 3.289, 23.688], [7.428, 6.111, 16.782], [0.244, 7.504, 20.686], [0.796, 5.588, 19.921], [4.912, 3.365, 20.919], [9.387, 1.794, 23.566], [7.992, 1.902, 19.338], [0.208, 0.344, 24.177], [2.645, 4.602, 16.118], [4.005, 3.11, 17.235], [6.83, 0.109, 22.724], [3.89, 5.058, 20.529], [9.193, 9.802, 19.642], [2.879, 7.342, 24.085], [1.689, 0.213, 22.656], [2.055, 4.132, 20.758], [1.295, 6.82, 22.878], [5.8, 8.763, 22.456], [0.35, 1.861, 22.043], [0.121, 5.148, 22.127], [0.837, 8.789, 22.992], [6.017, 0.205, 20.729], [9.208, 5.854, 19.421], [0.438, 7.015, 16.202], [5.843, 9.142, 13.92], [4.353, 7.14, 12.682], [2.337, 6.784, 14.906], [7.352, 4.67, 15.349], [6.901, 10.293, 14.706], [3.898, 6.876, 16.816], [9.532, 9.983, 16.11], [8.86, 1.137, 14.588], [0.346, 2.445, 15.443], [4.336, 5.77, 14.486], [9.206, 7.966, 18.077], [2.333, 2.397, 12.333], [0.303, 6.854, 13.861], [2.214, 2.502, 17.777], [4.113, 9.484, 14.471], [0.768, 5.012, 17.805], [5.552, 4.547, 16.145], [9.973, 9.658, 17.815], [3.774, 2.254, 15.416], [6.182, 7.632, 14.68], [2.185, 6.253, 16.75], [5.018, 1.76, 18.232], [6.579, 5.12, 13.857], [5.636, 6.084, 18.072]]}, "structure_after_r2SCAN": {"cell_angstrom": [10.5, 10.5, 30.0], "elements": "O O O Si O O Si Si O O O O O O Si O O Si Si O O O Si O O Si Si Si Si O O O Si Si O O O O O O O O O Si O Si O O O O O O Si Si Si O Si O Si O Si O O Si O Si Si O O O O O O O Hf Hf O O O Hf O O O Hf O Hf Hf O O O O Hf O Hf O O Hf O Hf O Hf O O Hf O Hf O O O O O O Hf O O O O Hf Hf Hf O O O O O Hf O Hf O O O Hf Hf Hf O O Hf O Hf O O O O O O O W O O W O O O Dy O Dy O O Dy O O O O W O O W O O Dy", "tags": "01010100010011000111100111110000001010000111001100110011100000001111001121211112211112222111111121111222212212222111221122211112121121122122112111111111111111111111111111", "positions_angstrom": [[1.491, 1.993, 8.826], [2.436, 4.124, 10.36], [9.067, 2.102, 5.32], [2.936, 7.412, 11.858], [9.126, 8.83, 7.478], [3.101, 4.301, 13.193], [10.117, 4.784, 8.202], [3.852, 3.66, 6.489], [1.049, 8.034, 7.544], [5.318, 8.573, 9.923], [8.272, 7.332, 5.477], [5.706, 0.946, 8.047], [7.339, 1.996, 9.927], [0.238, 10.205, 8.758], [5.2, 6.271, 7.104], [8.322, 10.027, 5.282], [3.523, 3.583, 8.049], [0.638, 0.919, 9.683], [2.868, 1.16, 11.39], [0.503, 4.163, 12.281], [7.718, 7.716, 10.819], [2.605, 4.09, 5.577], [10.39, 8.672, 8.48], [1.619, 0.307, 10.813], [9.447, 6.099, 11.794], [8.505, 2.019, 11.078], [6.694, 8.923, 10.607], [9.756, 4.588, 11.326], [1.323, 4.971, 5.951], [8.034, 4.657, 5.674], [4.728, 7.453, 6.098], [4.507, 6.543, 8.551], [7.152, 0.854, 8.798], [3.943, 8.838, 6.394], [2.886, 7.836, 10.296], [4.949, 4.838, 6.399], [10.155, 4.688, 9.776], [9.481, 3.463, 7.498], [6.614, 1.457, 5.601], [8.233, 0.871, 7.579], [0.058, 4.29, 5.212], [7.398, 10.005, 9.658], [3.744, 0.114, 12.257], [4.041, 7.951, 9.192], [1.112, 4.947, 7.579], [1.286, 8.006, 5.932], [9.891, 1.705, 10.298], [3.686, 1.87, 10.179], [4.82, 10.1, 5.967], [6.773, 6.34, 7.365], [8.544, 3.584, 11.556], [10.13, 7.874, 9.86], [9.26, 3.594, 5.881], [5.319, 1.043, 6.457], [2.774, 2.921, 9.301], [1.894, 6.141, 11.962], [2.931, 9.857, 13.474], [9.29, 6.03, 7.562], [9.034, 8.709, 5.853], [0.013, 8.662, 5.204], [8.076, 6.075, 6.481], [2.578, 8.879, 5.543], [1.52, 6.485, 5.454], [8.101, 0.973, 5.956], [6.366, 9.444, 12.135], [2.104, 4.398, 11.927], [9.28, 7.648, 11.236], [9.789, 8.398, 12.548], [3.565, 8.89, 7.973], [4.25, 2.17, 6.061], [2.181, 8.562, 12.799], [8.424, 1.078, 12.356], [6.946, 5.025, 23.63], [9.176, 5.383, 14.686], [4.233, 5.262, 23.73], [2.115, 8.325, 19.586], [1.985, 0.365, 14.241], [1.97, 6.628, 18.258], [7.545, 3.399, 20.633], [4.35, 1.359, 23.77], [8.257, -0.09, 23.772], [3.913, 4.472, 18.094], [4.913, 6.441, 19.688], [8.821, 7.541, 19.918], [3.81, 8.843, 18.795], [7.015, 6.952, 22.944], [1.451, 3.218, 22.161], [5.312, 6.975, 24.163], [10.531, 3.142, 23.749], [6.45, 3.754, 18.226], [2.452, 6.241, 20.686], [0.472, 2.637, 17.084], [10.346, 0.752, 17.748], [9.822, 0.935, 19.826], [8.481, 0.852, 21.396], [7.76, 2.825, 14.698], [9.608, 8.732, 23.565], [9.096, 3.734, 16.885], [6.082, 1.741, 19.401], [6.988, 7.699, 19.149], [8.331, 3.627, 18.806], [8.074, 7.71, 24.337], [8.36, 5.835, 21.799], [9.224, 4.762, 23.324], [5.741, 1.608, 22.337], [5.301, 8.455, 19.943], [2.764, 1.768, 22.688], [4.944, 5.049, 21.915], [1.179, 10.076, 20.228], [2.379, 4.674, 23.167], [3.028, 10.151, 23.929], [8.533, 8.665, 21.855], [6.435, 3.53, 22.182], [1.286, 8.979, 17.643], [3.332, 8.97, 21.493], [10.336, 2.92, 19.19], [10.307, 6.422, 23.81], [4.223, 8.588, 23.399], [2.332, 2.399, 14.42], [9.536, 5.784, 16.772], [4.681, 3.309, 24.244], [5.541, -0.331, 23.89], [8.068, 2.949, 23.228], [7.545, 5.876, 16.46], [0.296, 7.188, 20.258], [0.832, 5.24, 19.519], [4.942, 3.019, 20.458], [9.435, 1.454, 23.106], [8.059, 1.583, 18.842], [0.256, 0.004, 23.717], [2.769, 4.429, 15.673], [4.335, 2.895, 16.765], [6.877, -0.231, 22.264], [3.935, 4.718, 20.08], [9.254, 9.522, 19.191], [2.927, 7.002, 23.625], [1.737, -0.128, 22.196], [2.112, 3.769, 20.293], [1.343, 6.479, 22.418], [5.848, 8.423, 21.996], [0.393, 1.534, 21.589], [0.164, 4.799, 21.661], [0.885, 8.448, 22.533], [6.086, -0.133, 20.277], [9.243, 5.534, 18.999], [0.552, 6.785, 15.918], [5.954, 9.177, 13.894], [4.377, 7.122, 12.464], [2.455, 6.701, 14.636], [7.44, 4.555, 14.931], [7.001, 10.3, 14.73], [4.05, 6.663, 16.469], [9.678, 9.688, 15.703], [8.995, 1.027, 14.366], [0.27, 2.315, 15.104], [4.468, 5.722, 14.172], [9.326, 7.677, 17.707], [2.219, 2.296, 12.336], [0.353, 6.819, 13.652], [2.373, 2.26, 16.821], [4.203, 9.385, 14.425], [0.885, 4.713, 17.414], [5.65, 4.419, 15.751], [10.099, 9.367, 17.398], [4.182, 2.187, 14.911], [6.348, 7.609, 14.487], [2.326, 6.034, 16.398], [5.043, 1.415, 17.832], [6.669, 5.106, 13.474], [5.732, 5.857, 17.695]]}, "notes_on_the_results": {"known_limit": "Where our DFT code holds a lanthanide's 4f shell in the core, it uses pslibrary's PAW files with an added f projector. That projector was set by agreement with VASP, so a repeat in VASP isn't wholly independent. "}, "run_times": ["melt and quench of 2 cells with the learned potential PET-MAD, 64 runs (170 atoms): 2,054 to 5,430 s each on 4 vCPUs (AMD EPYC, Intel Xeon).", "r²SCAN relaxation in our DFT code, 128 runs (170 atoms): 115 to 960 s each on 16 vCPUs (AMD EPYC, Intel Xeon).", "HSE06 single point in our DFT code, 4 runs (170 atoms): 704 to 1,156 s each on 16 vCPUs (AMD EPYC, Intel Xeon)."]}